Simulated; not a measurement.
{"formula": "Sr2AgIn3Sn4", "space_group": "P-4m2", "property": "electric field gradients and quadrupole couplings", "method": {"name": "r²SCAN", "program": "dft", "known_error": "In our tests on 74 crystals, 83 quadrupole couplings of various elements lay typically 10% from the measured ones, and within 25% four times in five, though small ones can be far off."}, "notes": ["The gradients are for atoms at rest. Vzz is the tensor's principal value of largest size. A coupling is the size of eQVzz/h, for the isotope's tabulated quadrupole moment Q (Stone, IAEA, INDC(NDS)-0833, 2021). A site's number counts its element's sites in the structure's order.", "Spin–orbit coupling is left out, which can move the gradients at and beside In and Sn. In our tests it moved some heavy elements' by next to nothing, and Bi's in Bi₂Se₃ by over half.", "The remaining notes are on the crystal's structure and ground state.", "r²SCAN puts grey tin, the reference for Sn, about 0.1 eV per atom too far below white tin, the metal (against the real difference in Mehl et al., arXiv:2010.07168). So a metal's formation energy can be about 0.1 eV too high for each Sn atom, as our fit to measured intermetallics also finds, with a wide scatter. That changes its energy above the hull only where elemental Sn is a competing phase."], "caution": "Some of these results are doubtful; see the notes after them.", "structure": {"cell": {"a": 5.095, "c": 11.361}, "sites": [["Sr", "2g", 0, 0.5, 0.2348], ["Ag", "1a", 0, 0, 0], ["In", "1b", 0.5, 0.5, 0], ["In", "2g", 0, 0.5, 0.6299], ["Sn", "1c", 0.5, 0.5, 0.5], ["Sn", "1d", 0, 0, 0.5], ["Sn", "2g", 0, 0.5, 0.8754]], "relaxed_in": "r²SCAN", "starting_structure": "a calculated one from the Alexandria database"}, "values": {"sites": {"Sr": {"Vzz_1e21_V_per_m2": -0.81, "asymmetry": 0.71, "isotope": "87Sr", "quadrupole_coupling_size_MHz": 6.01, "highest_NQR_line_MHz": 0.959}, "Ag": {"Vzz_1e21_V_per_m2": -2.29, "asymmetry": 0.0}, "In1": {"Vzz_1e21_V_per_m2": -9.24, "asymmetry": 0.0, "Vzz_axis": "along c", "isotope": "115In", "quadrupole_coupling_size_MHz": 172, "highest_NQR_line_MHz": 28.7}, "In2": {"Vzz_1e21_V_per_m2": -5.94, "asymmetry": 0.09, "Vzz_axis": "along c (towards a neighbouring Sn)", "isotope": "115In", "quadrupole_coupling_size_MHz": 111, "highest_NQR_line_MHz": 18.5}, "Sn1": {"Vzz_1e21_V_per_m2": -11.6, "asymmetry": 0.0}, "Sn2": {"Vzz_1e21_V_per_m2": -13.4, "asymmetry": 0.0}, "Sn3": {"Vzz_1e21_V_per_m2": -8.26, "asymmetry": 0.74}}}, "ground_state": {"method": "r²SCAN", "program": "dft", "energy_above_hull_meV_per_atom": 99, "magnetic_order": "none"}, "notes_on_the_results": {"notes": ["By Löwdin's projections, In1's p orbital along the axis of Vzz holds 0.78 electrons, and the two across it 0.65 each on average; In2's p orbital along the axis of Vzz holds 0.74 electrons, and the two across it 0.72 each on average. These counts move charge from anions to cations, so they compare only between sites with like neighbours, and to about 0.03 electron. In our tests an imbalance of under 0.2 electron followed the gradient poorly.", "At Sr, Ag, Sn1, Sn2 and Sn3, a coarser mesh of k-points may change the gradient by up to a quarter, or by 0.04 × 10²¹ V/m² where it is small."]}, "run_times": {"this_property": ["r²SCAN single point with electric field gradients, 2 runs (10 atoms): 18 s (648 k-points) and 29 s (1,280 k-points) on 16 vCPUs.", "r²SCAN single point (10 atoms, 294 k-points): 40 s on 4 vCPUs (AMD EPYC).", "Together these used 15 vCPU-minutes."]}}